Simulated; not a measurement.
{"formula": "La3Au8In3", "space_group": "Immm", "property": "relaxed structure and formation energy", "method": {"name": "r²SCAN", "program": "our DFT code", "known_error": "On alloys and other crystals with few anions or none in our tests, it missed measured formation enthalpies by 0.05 eV per atom and volumes by 1.5% on average. Its competing phases and elements may have used any of our builds. Put on one zero, their energies agreed within 0.13 meV per atom in nine of ten, but about one magnetic run in fifty ended in another state."}, "notes": ["A learned potential took the relaxation's first steps, and DFT finished it. No distortion of lower symmetry was looked for, except any that an order of spins or orbitals brings, so the crystal may be unstable against one.", "The values with spin–orbit coupling rest on a further run, with no atom moved. All the others leave it out. In our tests on six compounds, our DFT code and VASP differed by 0.01 eV per atom on average in the coupling's effect on the formation energy.", "The hull is built from a list of measured and predicted phases of these elements, in the same method. Most of those were relaxed by a learned potential and then loosely by DFT, which in a few left the potential's cell as it was.", "In our tests the cohesive energies of 22 transition metals missed by 0.4 eV per atom on average, and a compound carries its elements' errors in proportion.", "The states at the Fermi level are averaged over about 0.1 eV.", "A label such as La1 counts that element's sites, in the structure's order.", "The formation energy is relative to double hcp La, fcc Au and tetragonal In.", "Our list of phases has no other structure of this formula, so none was compared."], "structure": {"cell": {"a": 4.617, "b": 9.983, "c": 13.918}, "sites": [["La", "2a", 0, 0, 0], ["La", "4i", 0, 0, 0.2926], ["Au", "8l", 0, 0.2908, 0.1367], ["Au", "8l", 0, 0.364, 0.3378], ["In", "2d", 0.5, 0, 0.5], ["In", "4h", 0, 0.2068, 0.5]], "relaxed_in": "r²SCAN", "before_relaxation": {"source": "a calculated one from the Alexandria database", "space_group": "Immm", "cell": {"a": 4.71, "b": 9.845, "c": 14.153}, "sites": [["La", "2a", 0, 0, 0], ["La", "4i", 0, 0, 0.29], ["Au", "8l", 0, 0.2919, 0.1376], ["Au", "8l", 0, 0.3612, 0.3372], ["In", "2d", 0.5, 0, 0.5], ["In", "4h", 0, 0.2036, 0.5]]}}, "values": {"formation_energy_eV_per_atom": -0.684, "energy_above_hull_meV_per_atom": 54, "cohesive_energy_eV_per_atom": 4.0, "band_gap_eV": 0.0, "states_at_fermi_level_per_eV_per_atom": 0.51, "unenhanced_sommerfeld_coefficient_mJ_per_K2_per_mol_of_atoms": 1.19, "density_g_per_cm3": 12.1, "volume_Å3_per_atom": 22.91, "magnetic_order": "none", "formation_energy_with_spin_orbit_eV_per_atom": -0.697, "band_gap_with_spin_orbit_eV": 0.0, "states_at_fermi_level_with_spin_orbit_per_eV_per_atom": 0.49, "dimensions_of_bonding": 3, "is_polar": false, "nearest_neighbours_Å": {"Au–Au": 2.72, "Au–In": 2.75, "La–Au": 3.24}, "neighbours": {"La1": "12 Au (4 at 3.47 and 8 at 3.50 Å), 4 In at 3.73 Å and 2 La at 4.07 Å", "La2": "12 Au at 3.24 to 3.69 Å, 4 In (2 at 3.55 and 2 at 3.70 Å) and 1 La at 4.07 Å", "Au1": "3 Au (2 at 2.80 and 1 at 2.89 Å), 3 In (1 at 2.82 and 2 at 2.99 Å) and 4 La (2 at 3.26, 1 at 3.47 and 1 at 3.63 Å)", "Au2": "4 Au (1 at 2.72, 2 at 2.80 and 1 at 2.89 Å), 1 In at 2.75 Å and 5 La (2 at 3.24, 2 at 3.50 and 1 at 3.69 Å)", "In1": "4 Au at 2.82 Å, 4 In at 3.10 Å and 4 La at 3.70 Å [cuboctahedron]", "In2": "6 Au (2 at 2.75 and 4 at 2.99 Å), 2 In at 3.10 Å and 4 La (2 at 3.55 and 2 at 3.73 Å)"}, "lowest_mixture_of_other_formulas": [{"formula": "La4Au10In3", "space_group": "Cmce", "share_of_atoms": 0.895, "formation_energy_eV_per_atom": -0.781, "structure_is_by_analogy": true}, {"formula": "AuIn2", "space_group": "Fm-3m", "share_of_atoms": 0.079, "formation_energy_eV_per_atom": -0.312, "structure_is_from": "the Materials Project"}, {"formula": "LaAu5In", "space_group": "P4/nmm", "share_of_atoms": 0.026, "formation_energy_eV_per_atom": -0.573, "structure_is_by_analogy": true}], "energy_above_that_mixture_meV_per_atom": 54}, "notes_on_the_results": {"notes": ["No lower state came from starting with parallel or opposed spins."]}, "run_times": {"relaxation_and_ground_state": ["The learned potential PET-MAD, first guess at the structure, which DFT may not use (14 atoms): 9 s on 4 vCPUs (AMD EPYC).", "Our DFT code, r²SCAN single point, 6 runs (14 atoms): from 21 s (96 k-points, light settings) to 46 s (45 k-points, spin-polarised) on 4 vCPUs (Intel Xeon), summing to 3.4 min.", "Our DFT code, r²SCAN single point, 5 runs: from 16 s to 33 s (both of those: 28 atoms, 48 k-points, spin-polarised, light settings) on 16 vCPUs (Intel Xeon), summing to 2.1 min.", "Our DFT code, r²SCAN relaxation (14 atoms, 135 k-points, 6 steps): 25 s on 16 vCPUs (Intel Xeon).", "Our DFT code, r²SCAN single point with band energies (14 atoms, 135 k-points, bands at 148 k-points): 16 s on 16 vCPUs (AMD EPYC).", "Our DFT code, r²SCAN single point with density of states (14 atoms, 81 k-points, 648-point k-mesh for the density of states): 18 s on 16 vCPUs (Intel Xeon).", "Our DFT code, r²SCAN+SOC single point with density of states (14 atoms, 81 k-points, 648-point k-mesh for the density of states): 85 s on 16 vCPUs (Intel Xeon).", "Together these used 86 vCPU-minutes."]}}